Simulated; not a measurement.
{"formula": "BiGeTe3", "space_group": "P-31m", "property": "point defect", "of": {"defect": "Te vacancy"}, "method": {"name": "DD-RSH-CAM supercell at one k-point, with the atoms held where r²SCAN+rVV10 left them after a search in PBEsol, and corrected for its size", "program": "VASP 6.6.1, with our DFT code for the band gap and the permittivities, and pydefect 0.10.1 for the correction", "known_error": "Seven anion vacancies' levels were 0.2 eV from measured ones on average."}, "notes": ["Those differ slightly, which adds to the error of any difference between the runs, and can by itself fail a check.", "VASP then ran DD-RSH-CAM on two of the defect's structures and on the perfect cell, with the atoms held. Those are the states that were stable in r²SCAN or might become so, and the hybrid hasn't tested any other charge. The valence-band top is the perfect cell's highest level, moved by r²SCAN's step from its k-point to the true top, and the gap of 0.7 eV is DD-RSH-CAM's by our DFT code. Spin–orbit coupling is left out, and may narrow that gap by up to about 1 eV. DD-RSH-CAM's share of exact exchange falls from 100% at short range to 7% at long range, which is the inverse of the crystal's electronic permittivity, and is half way between at 0.4 Å.", "The remaining notes are on the crystal's structure and ground state.", "Without spin–orbit coupling, the gap in r²SCAN+rVV10 of a compound of Pb, Bi or Po can be far wider than the real one, as it is in PbTe and Bi₂Te₃.", "With spin–orbit coupling a gap in r²SCAN+rVV10 is usually too narrow, so it needn't be nearer the real one than the gap without."], "caution": "Some of these results are doubtful; see the notes after them.", "structure": {"cell": {"a": 7.359, "c": 7.258}, "sites": [["Bi", "2c", "1/3", "2/3", 0], ["Ge", "2e", 0, 0, 0.1661], ["Te", "6k", 0.3349, 0, 0.277]], "relaxed_in": "r²SCAN+rVV10", "starting_structure": "a calculated one, made by putting other elements into a structure from the Materials Project or the Crystallography Open Database and relaxing it with the learned potential PET-OMat"}, "values": {"host_band_gap_eV": 0.72}, "ground_state": {"method": "r²SCAN+rVV10", "program": "our DFT code", "energy_above_hull_meV_per_atom": 0, "magnetic_order": "none"}, "notes_on_the_results": {"notes": ["Charges from +2 to −2 were calculated, in a supercell of 50 atoms whose images lie 10.3 Å apart. There, at one mean-value k-point, away from Γ, VASP relaxed 14 defect structures with PBEsol, and then, with r²SCAN+rVV10, the best at each charge that the defect held. A relaxation stops, often at its first step in the second functional, once it is predicted to gain under 4 meV more in the first or 8 meV in the second, and that gain is counted. One that runs out of steps may have up to 50 meV left. The size correction (after Kumagai and Oba) uses a static permittivity of 11 to 36 by axis, from our DFT code's perturbation theory with r²SCAN. That functional gives this crystal a direct gap of only 0.54 eV, so the permittivity is a rough one, from a coarse k-mesh that avoids the points of high symmetry.", "As the Fermi level rises through the gap, the defect's charge seems to go from 0 to −2. (0/−2) isn't settled: at a charge of −1, its hole might trap itself in so polar a crystal, and no distortion that would trap it was calculated. Whatever that state's energy, the charges 0 and −2 cross 0.65 eV above the valence-band top and 0.06 eV below the conduction-band bottom. The charge of 0 may not be stable at all, since the state at a charge of −1 may lie lower. No positive state was found to be stable in the gap.", "Counting from the valence-band top, the study from r²SCAN+rVV10's energies, in HSE06's gap of 0.7 eV, has (0/−2) unsettled at 0.61 eV.", "At a charge of 0, its nearest Ge (at first 2.59 Å away) moves about 0.55 Å inwards. At a charge of −2, its nearest Ge (at first 2.59 Å away) moves about 0.5 Å inwards, and two Bi have formed a bond of 3.35 Å."]}, "run_times": {"this_property": ["Our DFT code, r²SCAN DFPT permittivity and Born charges with their ground state (10 atoms, 5×5×5 k-mesh, further k-points of its own for the field's response): 67 s on 16 vCPUs (AMD EPYC).", "Our DFT code, RPA@r²SCAN dielectric matrix at one q-point with its ground state (10 atoms, 3 k-points, 1,420 empty bands, 150 eV screening cutoff): 51 s on 16 vCPUs (Intel Xeon).", "Our DFT code, DD-RSH-CAM single point (10 atoms, 4×4×4 k-mesh): 1.8 min on 16 vCPUs (Intel Xeon).", "Our DFT code, DD-RSH-CAM's screened stand-in single point with band energies (10 atoms, 4×4×4 k-mesh, bands at 1 k-point): 1.8 min on 16 vCPUs (Intel Xeon).", "Our DFT code, r²SCAN single point, 2 runs (10 atoms): 6 s (36 k-points) and 9 s (5×5×5 k-mesh) on 4 vCPUs (AMD EPYC).", "Our DFT code, r²SCAN single point with band energies (10 atoms, 81 k-points, bands at 66 k-points): 9 s on 16 vCPUs (AMD EPYC).", "Our DFT code, r²SCAN single point with band energies, 2 runs (10 atoms, 81 k-points): 10 s (bands at 22 k-points) and 10 s (bands at 21 k-points) on 4 vCPUs (AMD EPYC).", "Our DFT code, HSE06 single point with band energies (10 atoms, 4×4×4 k-mesh, bands at 1 k-point): 49 s on 16 vCPUs (AMD EPYC).", "Our DFT code, r²SCAN single point with band energies (10 atoms, 4×4×4 k-mesh, bands at 4 k-points): 7 s on 4 vCPUs (Intel Xeon Platinum 8488C).", "Our DFT code, r²SCAN DFPT permittivity and Born charges with their ground state (10 atoms, 3×3×3 k-mesh): 6.8 min on 4 vCPUs (Intel Xeon 6975P-C).", "Our DFT code, r²SCAN DFPT Γ-point phonons with their ground state (10 atoms, 3×3×3 k-mesh): 20 min on 4 vCPUs (AMD EPYC 9R45).", "pydefect, finite-size charge corrections, 14 runs: 2 to 3 s each on 4 vCPUs, summing to 37 s.", "Its runs, timed or not, include those on the perfect crystal, and the semilocal search for the defect's structures."]}}